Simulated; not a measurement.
{"material": "amorphous Al₀.₆Ti₀.₄O₁.₂₄N₀.₃₁ on GaN", "family": "amorphous insulators on GaN and silicon carbide", "design": {"channel": "GaN", "host": "Al", "guest": "Ti", "share": 0.4, "nitrogen": 0.2}, "what": "one periodic stack of amorphous Al₀.₆Ti₀.₄O₁.₂₄N₀.₃₁ and GaN(0001), with two interfaces", "formula": "Al30Ga120Ti20H18N138O67", "method": "Quenched from the melt with the learned potential PET-MAD, and partly relaxed in r²SCAN with the channel's inner planes held. The barriers use this stack's line-up, HSE06 edges for the channel, and dielectric-dependent PBE0 edges for the vibrating glass. The channel is two mirrored halves, whose backs are capped with hydrogen and face each other across a gap.", "check_against_measurements": {"summary": "Barriers for holes were compared with 18 photoemission values from three groups, mostly of simple oxides on GaN. A change of insulator within one group's values was 0.63 eV off, against 1.03 eV for predicting no change, but among the metal oxides alone it was hardly better than predicting no change. Barriers for electrons failed the same check (1.6 eV off, no better than no change), and oxynitrides, the interface's own dipole and the other properties are unchecked.", "properties": {"barrier for holes": {"bar": "missed, with an error in a change of 0.63 eV, where 0.5 was allowed and predicting no change gives 1.03", "least_change_taken_as_resolved": "0.65 eV"}}, "failed": {"barrier for electrons": "an error in a change of 1.63 eV, against a bar of 0.50 and 1.60 for predicting no change"}}, "known_limit": "Against 12 measured cases on GaN and SiC, ten of this method's conduction edges were within about 0.8 eV, as often high as low. MgO's was about 3 eV too low, and that of an oxide of Al and Ti 1.5 eV too high. So a change in the barrier for electrons between insulators was no better than predicting none.", "caveats": ["By our own rule, a cell is partly crystallised if its cations' strongest Bragg peak is over half a perfect crystal's. Glassy ones have 0.15 to 0.4 of it, and some lie between.", "The hybrid's gaps of these glasses can miss those of real films by about 2 eV either way. Silica's is 9.9 eV against a measured 8.9 (Afanas'ev and Stesmans, 2000), and MgO's barriers on GaN are 2.3 eV for holes and 0.1 for electrons, against a measured 1.2 and 2.8 (Supardan and colleagues, 2019)."], "why_null": "On GaN, this method put the conduction edge about 3 eV too low for MgO, and 1.5 eV too high for an oxide of Al and Ti, so it gives no barrier for electrons for insulators like those.", "against_photoemission": "This very pair wasn't compared. In the check's Al₀.₆₄Ti₀.₃₆O₁.₆₈ on GaN, the insulator's conduction edge over the channel's valence edge is 1.55 eV above one group's measured value, and the barrier for holes is 0.66 eV above one group's measured value. Nitrogen moves the valence edge, and this design may miss by another amount.", "quench_ps": 13.8, "partly_crystallised": false, "strongest_bragg_peak_of_the_cations": 0.308, "barriers_ev": {"electrons": null, "holes": 0.484}, "r2scan_gap_at_one_k_point_ev": 1.583, "largest_force_left_ev_angstrom": 0.089, "structure_from_learned_potential": {"lattice_angstrom": [[9.567, 5.524, 0.0], [-9.567, 5.524, 0.0], [0.0, 0.0, 46.145]], "sites_fractional": [["Ga", 0.9978, 0.4999, 0.6064], ["Ga", 0.1718, 0.8316, 0.6047], ["Ga", 0.0081, 0.0035, 0.6115], ["Ga", 0.1703, 0.3403, 0.6087], ["Ga", 0.3422, 0.6713, 0.6057], ["Ga", 0.3407, 0.1655, 0.6076], ["Ga", 0.4963, 0.4957, 0.6055], ["Ga", 0.6733, 0.8361, 0.6104], ["Ga", 0.5084, 0.9984, 0.6099], ["Ga", 0.6637, 0.3336, 0.6091], ["Ga", 0.8373, 0.667, 0.6082], ["Ga", 0.833, 0.1664, 0.607], ["N", 0.1688, 0.6629, 0.5936], ["N", 0.3407, 0.9989, 0.5934], ["N", 0.172, 0.1704, 0.5964], ["N", 0.334, 0.5018, 0.5923], ["N", 0.5106, 0.8369, 0.5933], ["N", 0.5001, 0.3316, 0.5928], ["N", 0.6683, 0.6665, 0.5957], ["N", 0.8414, 0.0014, 0.5954], ["N", 0.6683, 0.1698, 0.5943], ["N", 0.8306, 0.4995, 0.5939], ["N", 0.003, 0.8361, 0.5948], ["N", 0.0002, 0.3336, 0.5937], ["Ga", 0.167, 0.6656, 0.5511], ["Ga", 0.3356, 0.0005, 0.5515], ["Ga", 0.1671, 0.167, 0.5528], ["Ga", 0.3328, 0.4998, 0.5509], ["Ga", 0.5023, 0.8349, 0.5517], ["Ga", 0.5001, 0.3326, 0.5512], ["Ga", 0.667, 0.6675, 0.5524], ["Ga", 0.8346, 0.9998, 0.5526], ["Ga", 0.6664, 0.1671, 0.5522], ["Ga", 0.832, 0.4994, 0.5517], ["Ga", 0.9998, 0.8344, 0.552], ["Ga", 0.0, 0.333, 0.5516], ["N", 0.0, 0.5, 0.5379], ["N", 0.1667, 0.8333, 0.5379], ["N", 0.0, 0.0, 0.5379], ["N", 0.1667, 0.3333, 0.5379], ["N", 0.3333, 0.6667, 0.5379], ["N", 0.3333, 0.1667, 0.5379], ["N", 0.5, 0.5, 0.5379], ["N", 0.6667, 0.8333, 0.5379], ["N", 0.5, 0.0, 0.5379], ["N", 0.6667, 0.3333, 0.5379], ["N", 0.8333, 0.6667, 0.5379], ["N", 0.8333, 0.1667, 0.5379], ["Ga", 0.0, 0.5, 0.4955], ["Ga", 0.1667, 0.8333, 0.4955], ["Ga", 0.0, 0.0, 0.4955], ["Ga", 0.1667, 0.3333, 0.4955], ["Ga", 0.3333, 0.6667, 0.4955], ["Ga", 0.3333, 0.1667, 0.4955], ["Ga", 0.5, 0.5, 0.4955], ["Ga", 0.6667, 0.8333, 0.4955], ["Ga", 0.5, 0.0, 0.4955], ["Ga", 0.6667, 0.3333, 0.4955], ["Ga", 0.8333, 0.6667, 0.4955], ["Ga", 0.8333, 0.1667, 0.4955], ["N", 0.1667, 0.6667, 0.4816], ["N", 0.3333, 1.0, 0.4816], ["N", 0.1667, 0.1667, 0.4816], ["N", 0.3333, 0.5, 0.4816], ["N", 0.5, 0.8333, 0.4816], ["N", 0.5, 0.3333, 0.4816], ["N", 0.6667, 0.6667, 0.4816], ["N", 0.8333, 1.0, 0.4816], ["N", 0.6667, 0.1667, 0.4816], ["N", 0.8333, 0.5, 0.4816], ["N", 0.0, 0.8333, 0.4816], ["N", 1.0, 0.3333, 0.4816], ["Ga", 0.1667, 0.6667, 0.4392], ["Ga", 0.3333, 1.0, 0.4392], ["Ga", 0.1667, 0.1667, 0.4392], ["Ga", 0.3333, 0.5, 0.4392], ["Ga", 0.5, 0.8333, 0.4392], ["Ga", 0.5, 0.3333, 0.4392], ["Ga", 0.6667, 0.6667, 0.4392], ["Ga", 0.8333, 1.0, 0.4392], ["Ga", 0.6667, 0.1667, 0.4392], ["Ga", 0.8333, 0.5, 0.4392], ["Ga", 0.0, 0.8333, 0.4392], ["Ga", 1.0, 0.3333, 0.4392], ["N", 0.0, 0.5, 0.4253], ["N", 0.1667, 0.8333, 0.4253], ["N", 0.0, 0.0, 0.4253], ["N", 0.1667, 0.3333, 0.4253], ["N", 0.3333, 0.6667, 0.4253], ["N", 0.3333, 0.1667, 0.4253], ["N", 0.5, 0.5, 0.4253], ["N", 0.6667, 0.8333, 0.4253], ["N", 0.5, 0.0, 0.4253], ["N", 0.6667, 0.3333, 0.4253], ["N", 0.8333, 0.6667, 0.4253], ["N", 0.8333, 0.1667, 0.4253], ["Ga", 0.0, 0.5, 0.3829], ["Ga", 0.1667, 0.8333, 0.3829], ["Ga", 0.0, 0.0, 0.3829], ["Ga", 0.1667, 0.3333, 0.3829], ["Ga", 0.3333, 0.6667, 0.3829], ["Ga", 0.3333, 0.1667, 0.3829], ["Ga", 0.5, 0.5, 0.3829], ["Ga", 0.6667, 0.8333, 0.3829], ["Ga", 0.5, 0.0, 0.3829], ["Ga", 0.6667, 0.3333, 0.3829], ["Ga", 0.8333, 0.6667, 0.3829], ["Ga", 0.8333, 0.1667, 0.3829], ["N", 0.1667, 0.6667, 0.369], ["N", 0.3333, 1.0, 0.369], ["N", 0.1667, 0.1667, 0.369], ["N", 0.3333, 0.5, 0.369], ["N", 0.5, 0.8333, 0.369], ["N", 0.5, 0.3333, 0.369], ["N", 0.6667, 0.6667, 0.369], ["N", 0.8333, 1.0, 0.369], ["N", 0.6667, 0.1667, 0.369], ["N", 0.8333, 0.5, 0.369], ["N", 0.0, 0.8333, 0.369], ["N", 1.0, 0.3333, 0.369], ["H", 0.3333, 1.0, 0.3469], ["H", 0.1667, 0.1667, 0.3469], ["H", 0.3333, 0.5, 0.3469], ["H", 0.5, 0.8333, 0.3469], ["H", 0.6667, 0.6667, 0.3469], ["H", 0.6667, 0.1667, 0.3469], ["H", 0.8333, 0.5, 0.3469], ["H", 0.0, 0.8333, 0.3469], ["H", 1.0, 0.3333, 0.3469], ["Ga", 0.0006, 0.5039, 0.9982], ["Ga", 0.1701, 0.8377, 0.9982], ["Ga", 0.0011, 0.0041, 0.0011], ["Ga", 0.1708, 0.3371, 0.9994], ["Ga", 0.3331, 0.6733, 0.9969], ["Ga", 0.3356, 0.1663, 0.0006], ["Ga", 0.4953, 0.4968, 0.0028], ["Ga", 0.6642, 0.8327, 0.0024], ["Ga", 0.5035, 0.0061, 0.0026], ["Ga", 0.67, 0.3373, 0.0004], ["Ga", 0.8374, 0.6693, 0.0008], ["Ga", 0.8361, 0.1736, 0.9996], ["N", 0.1662, 0.6673, 0.0133], ["N", 0.3329, 0.0019, 0.015], ["N", 0.1686, 0.1684, 0.0137], ["N", 0.3308, 0.5048, 0.0142], ["N", 0.5013, 0.8368, 0.0147], ["N", 0.5013, 0.3333, 0.0146], ["N", 0.6675, 0.6651, 0.0142], ["N", 0.8325, 0.0034, 0.0134], ["N", 0.6722, 0.1713, 0.0149], ["N", 0.8358, 0.5041, 0.014], ["N", 0.0018, 0.8381, 0.0137], ["N", 0.0039, 0.3386, 0.013], ["Ga", 0.167, 0.6665, 0.0553], ["Ga", 0.3324, 0.9996, 0.0566], ["Ga", 0.1674, 0.1673, 0.0563], ["Ga", 0.3321, 0.5013, 0.0562], ["Ga", 0.499, 0.8329, 0.0565], ["Ga", 0.5003, 0.3328, 0.0567], ["Ga", 0.6672, 0.6662, 0.0567], ["Ga", 0.8332, 0.001, 0.0563], ["Ga", 0.6677, 0.1671, 0.0567], ["Ga", 0.8343, 0.5005, 0.0562], ["Ga", 0.0012, 0.834, 0.0561], ["Ga", 0.001, 0.3349, 0.0557], ["N", 0.0, 0.5, 0.0702], ["N", 0.1667, 0.8333, 0.0702], ["N", 0.0, 0.0, 0.0702], ["N", 0.1667, 0.3333, 0.0702], ["N", 0.3333, 0.6667, 0.0702], ["N", 0.3333, 0.1667, 0.0702], ["N", 0.5, 0.5, 0.0702], ["N", 0.6667, 0.8333, 0.0702], ["N", 0.5, 0.0, 0.0702], ["N", 0.6667, 0.3333, 0.0702], ["N", 0.8333, 0.6667, 0.0702], ["N", 0.8333, 0.1667, 0.0702], ["Ga", 0.0, 0.5, 0.1126], ["Ga", 0.1667, 0.8333, 0.1126], ["Ga", 0.0, 0.0, 0.1126], ["Ga", 0.1667, 0.3333, 0.1126], ["Ga", 0.3333, 0.6667, 0.1126], ["Ga", 0.3333, 0.1667, 0.1126], ["Ga", 0.5, 0.5, 0.1126], ["Ga", 0.6667, 0.8333, 0.1126], ["Ga", 0.5, 0.0, 0.1126], ["Ga", 0.6667, 0.3333, 0.1126], ["Ga", 0.8333, 0.6667, 0.1126], ["Ga", 0.8333, 0.1667, 0.1126], ["N", 0.1667, 0.6667, 0.1264], ["N", 0.3333, 1.0, 0.1264], ["N", 0.1667, 0.1667, 0.1264], ["N", 0.3333, 0.5, 0.1264], ["N", 0.5, 0.8333, 0.1264], ["N", 0.5, 0.3333, 0.1264], ["N", 0.6667, 0.6667, 0.1264], ["N", 0.8333, 1.0, 0.1264], ["N", 0.6667, 0.1667, 0.1264], ["N", 0.8333, 0.5, 0.1264], ["N", 0.0, 0.8333, 0.1264], ["N", 1.0, 0.3333, 0.1264], ["Ga", 0.1667, 0.6667, 0.1688], ["Ga", 0.3333, 1.0, 0.1688], ["Ga", 0.1667, 0.1667, 0.1688], ["Ga", 0.3333, 0.5, 0.1688], ["Ga", 0.5, 0.8333, 0.1688], ["Ga", 0.5, 0.3333, 0.1688], ["Ga", 0.6667, 0.6667, 0.1688], ["Ga", 0.8333, 1.0, 0.1688], ["Ga", 0.6667, 0.1667, 0.1688], ["Ga", 0.8333, 0.5, 0.1688], ["Ga", 0.0, 0.8333, 0.1688], ["Ga", 1.0, 0.3333, 0.1688], ["N", 0.0, 0.5, 0.1827], ["N", 0.1667, 0.8333, 0.1827], ["N", 0.0, 0.0, 0.1827], ["N", 0.1667, 0.3333, 0.1827], ["N", 0.3333, 0.6667, 0.1827], ["N", 0.3333, 0.1667, 0.1827], ["N", 0.5, 0.5, 0.1827], ["N", 0.6667, 0.8333, 0.1827], ["N", 0.5, 0.0, 0.1827], ["N", 0.6667, 0.3333, 0.1827], ["N", 0.8333, 0.6667, 0.1827], ["N", 0.8333, 0.1667, 0.1827], ["Ga", 0.0, 0.5, 0.2251], ["Ga", 0.1667, 0.8333, 0.2251], ["Ga", 0.0, 0.0, 0.2251], ["Ga", 0.1667, 0.3333, 0.2251], ["Ga", 0.3333, 0.6667, 0.2251], ["Ga", 0.3333, 0.1667, 0.2251], ["Ga", 0.5, 0.5, 0.2251], ["Ga", 0.6667, 0.8333, 0.2251], ["Ga", 0.5, 0.0, 0.2251], ["Ga", 0.6667, 0.3333, 0.2251], ["Ga", 0.8333, 0.6667, 0.2251], ["Ga", 0.8333, 0.1667, 0.2251], ["N", 0.1667, 0.6667, 0.239], ["N", 0.3333, 1.0, 0.239], ["N", 0.1667, 0.1667, 0.239], ["N", 0.3333, 0.5, 0.239], ["N", 0.5, 0.8333, 0.239], ["N", 0.5, 0.3333, 0.239], ["N", 0.6667, 0.6667, 0.239], ["N", 0.8333, 1.0, 0.239], ["N", 0.6667, 0.1667, 0.239], ["N", 0.8333, 0.5, 0.239], ["N", 0.0, 0.8333, 0.239], ["N", 1.0, 0.3333, 0.239], ["H", 0.3333, 1.0, 0.2611], ["H", 0.1667, 0.1667, 0.2611], ["H", 0.3333, 0.5, 0.2611], ["H", 0.5, 0.8333, 0.2611], ["H", 0.6667, 0.6667, 0.2611], ["H", 0.6667, 0.1667, 0.2611], ["H", 0.8333, 0.5, 0.2611], ["H", 0.0, 0.8333, 0.2611], ["H", 1.0, 0.3333, 0.2611], ["Al", 0.6019, 0.4962, 0.8962], ["Al", 0.9804, 0.3386, 0.6593], ["O", 0.9172, 0.3752, 0.9042], ["O", 0.316, 0.1102, 0.7999], ["Ti", 0.5324, 0.7725, 0.7325], ["Ti", 0.3473, 0.3221, 0.9381], ["Al", 0.9286, 0.5246, 0.8865], ["Al", 0.1618, 0.2809, 0.8256], ["O", 0.2591, 0.1458, 0.7456], ["Al", 0.493, 0.6525, 0.9482], ["Al", 0.0159, 0.8022, 0.7179], ["O", 0.6825, 0.2484, 0.8117], ["Al", 0.0709, 0.4043, 0.7629], ["Al", 0.7567, 0.7382, 0.6701], ["Ti", 0.6567, 0.0925, 0.8285], ["O", 0.0729, 0.8946, 0.8056], ["O", 0.4552, 0.4875, 0.9634], ["O", 0.8533, 0.0587, 0.6935], ["O", 0.5823, 0.6317, 0.7476], ["O", 0.0796, 0.1472, 0.7946], ["N", 0.0433, 0.702, 0.9029], ["Ti", 0.425, 0.2397, 0.7736], ["Ti", 0.3706, 0.8392, 0.8329], ["Al", 0.9946, 0.0183, 0.6895], ["Al", 0.6433, 0.8762, 0.7925], ["O", 0.8412, 0.1761, 0.6473], ["O", 0.141, 0.9749, 0.702], ["O", 0.4933, 0.1599, 0.7482], ["Al", 0.0055, 0.1753, 0.9437], ["O", 0.1948, 0.1505, 0.8469], ["Ti", 0.2089, 0.8913, 0.8927], ["O", 0.7965, 0.7708, 0.7909], ["Ti", 0.3264, 0.5107, 0.6643], ["N", 0.0918, 0.9658, 0.8907], ["O", 0.7572, 0.1388, 0.8646], ["N", 0.6887, 0.8928, 0.7533], ["O", 0.8736, 0.6993, 0.9587], ["O", 0.3731, 0.6958, 0.8511], ["Al", 0.7255, 0.3993, 0.7928], ["N", 0.1775, 0.8242, 0.9583], ["Al", 0.2061, 0.0151, 0.8304], ["O", 0.5614, 0.861, 0.6958], ["O", 0.5078, 0.3378, 0.9158], ["O", 0.7738, 0.4469, 0.6965], ["O", 0.3886, 0.7614, 0.7523], ["Al", 0.9124, 0.5593, 0.7573], ["Al", 0.2335, 0.7445, 0.7666], ["O", 0.2139, 0.712, 0.8054], ["O", 0.3643, 0.4076, 0.6945], ["Ti", 0.6671, 0.2962, 0.717], ["O", 0.9959, 0.512, 0.853], ["Al", 0.0235, 0.6782, 0.9438], ["N", 0.0836, 0.5742, 0.7525], ["Ti", 0.7787, 0.7823, 0.753], ["O", 0.1811, 0.8208, 0.6447], ["Al", 0.944, 0.2054, 0.7166], ["O", 0.3821, 0.3775, 0.7602], ["O", 0.9763, 0.9456, 0.7492], ["Ti", 0.8337, 0.8342, 0.9442], ["O", 0.8852, 0.6872, 0.7429], ["O", 0.0949, 0.1849, 0.7087], ["O", 0.669, 0.1769, 0.9168], ["O", 0.7583, 0.3923, 0.7545], ["O", 0.6657, 0.7917, 0.9617], ["Ti", 0.2101, 0.9683, 0.6643], ["O", 0.579, 0.5968, 0.8652], ["O", 0.625, 0.5875, 0.6839], ["O", 0.8471, 0.666, 0.649], ["N", 0.8963, 0.5646, 0.799], ["Al", 0.6226, 0.741, 0.8905], ["O", 0.89, 0.7516, 0.8479], ["N", 0.3409, 0.4307, 0.819], ["O", 0.9919, 0.3696, 0.6974], ["Al", 0.1164, 0.1508, 0.882], ["Ti", 0.1188, 0.5642, 0.7101], ["O", 0.8824, 0.8325, 0.6979], ["Ti", 0.0462, 0.5337, 0.8163], ["O", 0.2404, 0.8999, 0.8512], ["Al", 0.413, 0.8254, 0.6727], ["O", 0.3576, 0.1864, 0.9595], ["Al", 0.3526, 0.8622, 0.9462], ["N", 0.2008, 0.8817, 0.7506], ["Al", 0.9221, 0.2416, 0.8812], ["Al", 0.8288, 0.3255, 0.94], ["O", 0.7219, 0.8595, 0.6502], ["Al", 0.9306, 0.1729, 0.7887], ["Ti", 0.1172, 0.0174, 0.773], ["O", 0.4872, 0.0212, 0.9633], ["O", 0.9719, 0.1497, 0.9067], ["Ti", 0.9279, 0.7823, 0.8852], ["N", 0.3896, 0.9669, 0.9106], ["O", 0.39, 0.6894, 0.6449], ["O", 0.4411, 0.4498, 0.6437], ["O", 0.5474, 0.6853, 0.8026], ["N", 0.5352, 0.9958, 0.6503], ["N", 0.1596, 0.3868, 0.6483], ["N", 0.3739, 0.7113, 0.957], ["Al", 0.5276, 0.1505, 0.6673], ["O", 0.6159, 0.3237, 0.6482], ["O", 0.5817, 0.8696, 0.8947], ["Ti", 0.3176, 0.0218, 0.7271], ["O", 0.4998, 0.2623, 0.6962], ["O", 0.7852, 0.042, 0.8079], ["O", 0.9678, 0.5032, 0.9572], ["O", 0.5379, 0.6021, 0.9158], ["O", 0.9554, 0.4772, 0.6466], ["O", 0.0551, 0.0065, 0.6525], ["Ti", 0.449, 0.5904, 0.8362], ["Al", 0.4989, 0.5263, 0.781], ["N", 0.0496, 0.371, 0.8036], ["N", 0.5159, 0.9211, 0.8078], ["Ti", 0.2646, 0.321, 0.7258], ["O", 0.6682, 0.161, 0.6949], ["O", 0.2951, 0.6452, 0.6928], ["O", 0.1685, 0.2986, 0.9594], ["O", 0.8757, 0.2092, 0.9589], ["O", 0.7751, 0.5368, 0.8911], ["N", 0.6769, 0.317, 0.9606], ["O", 0.9683, 0.0097, 0.9596], ["O", 0.3538, 0.1249, 0.6478], ["O", 0.5745, 0.4148, 0.7913], ["O", 0.0614, 0.2603, 0.8589], ["Ti", 0.532, 0.1903, 0.9395], ["Al", 0.9007, 0.5662, 0.6713], ["O", 0.2466, 0.2699, 0.9065], ["Ti", 0.5679, 0.0229, 0.8918], ["N", 0.0433, 0.6695, 0.6977], ["Al", 0.531, 0.4136, 0.6731], ["Al", 0.7015, 0.0156, 0.6712], ["O", 0.3552, 0.9569, 0.691], ["O", 0.2034, 0.4347, 0.7373], ["Al", 0.9104, 0.7349, 0.8114], ["N", 0.7998, 0.8147, 0.9058], ["N", 0.9224, 0.2342, 0.7534], ["O", 0.5003, 0.0192, 0.8547]]}, "structure_after_r2scan": {"lattice_angstrom": [[9.567, 5.524, 0.0], [-9.567, 5.524, 0.0], [0.0, 0.0, 46.145]], "sites_fractional": [["Ga", 0.9957, 0.4996, 0.6063], ["Ga", 0.17, 0.8317, 0.6052], ["Ga", 0.0041, 0.0018, 0.6114], ["Ga", 0.1661, 0.3381, 0.6086], ["Ga", 0.3406, 0.6688, 0.605], ["Ga", 0.337, 0.1653, 0.6075], ["Ga", 0.4924, 0.4925, 0.6058], ["Ga", 0.6697, 0.8347, 0.6103], ["Ga", 0.5037, 0.9969, 0.6098], ["Ga", 0.6605, 0.3303, 0.609], ["Ga", 0.8345, 0.6667, 0.6081], ["Ga", 0.8298, 0.1648, 0.607], ["N", 0.1673, 0.6629, 0.5938], ["N", 0.3375, 0.9987, 0.5934], ["N", 0.1684, 0.1686, 0.5961], ["N", 0.331, 0.4988, 0.5921], ["N", 0.508, 0.8363, 0.5932], ["N", 0.498, 0.3302, 0.5926], ["N", 0.6646, 0.6644, 0.5959], ["N", 0.8383, 0.0003, 0.5953], ["N", 0.6651, 0.1674, 0.5942], ["N", 0.828, 0.4986, 0.5941], ["N", 0.001, 0.8351, 0.5948], ["N", 0.9967, 0.3327, 0.5936], ["Ga", 0.1667, 0.6658, 0.5513], ["Ga", 0.3353, 0.0005, 0.5516], ["Ga", 0.1666, 0.1668, 0.5528], ["Ga", 0.3326, 0.4993, 0.5508], ["Ga", 0.5023, 0.8351, 0.5516], ["Ga", 0.4999, 0.3325, 0.5512], ["Ga", 0.6663, 0.6671, 0.5525], ["Ga", 0.8344, 0.9998, 0.5526], ["Ga", 0.6659, 0.1668, 0.5522], ["Ga", 0.8316, 0.4993, 0.5518], ["Ga", 0.9997, 0.8343, 0.5521], ["Ga", 0.9996, 0.3329, 0.5516], ["N", 0.0, 0.5, 0.5379], ["N", 0.1667, 0.8333, 0.5379], ["N", 0.0, 0.0, 0.5379], ["N", 0.1667, 0.3333, 0.5379], ["N", 0.3333, 0.6667, 0.5379], ["N", 0.3333, 0.1667, 0.5379], ["N", 0.5, 0.5, 0.5379], ["N", 0.6667, 0.8333, 0.5379], ["N", 0.5, 0.0, 0.5379], ["N", 0.6667, 0.3333, 0.5379], ["N", 0.8333, 0.6667, 0.5379], ["N", 0.8333, 0.1667, 0.5379], ["Ga", 0.0, 0.5, 0.4955], ["Ga", 0.1667, 0.8333, 0.4955], ["Ga", 0.0, 0.0, 0.4955], ["Ga", 0.1667, 0.3333, 0.4955], ["Ga", 0.3333, 0.6667, 0.4955], ["Ga", 0.3333, 0.1667, 0.4955], ["Ga", 0.5, 0.5, 0.4955], ["Ga", 0.6667, 0.8333, 0.4955], ["Ga", 0.5, 0.0, 0.4955], ["Ga", 0.6667, 0.3333, 0.4955], ["Ga", 0.8333, 0.6667, 0.4955], ["Ga", 0.8333, 0.1667, 0.4955], ["N", 0.1667, 0.6667, 0.4816], ["N", 0.3333, 1.0, 0.4816], ["N", 0.1667, 0.1667, 0.4816], ["N", 0.3333, 0.5, 0.4816], ["N", 0.5, 0.8333, 0.4816], ["N", 0.5, 0.3333, 0.4816], ["N", 0.6667, 0.6667, 0.4816], ["N", 0.8333, 1.0, 0.4816], ["N", 0.6667, 0.1667, 0.4816], ["N", 0.8333, 0.5, 0.4816], ["N", 0.0, 0.8333, 0.4816], ["N", 1.0, 0.3333, 0.4816], ["Ga", 0.1667, 0.6667, 0.4392], ["Ga", 0.3333, 1.0, 0.4392], ["Ga", 0.1667, 0.1667, 0.4392], ["Ga", 0.3333, 0.5, 0.4392], ["Ga", 0.5, 0.8333, 0.4392], ["Ga", 0.5, 0.3333, 0.4392], ["Ga", 0.6667, 0.6667, 0.4392], ["Ga", 0.8333, 1.0, 0.4392], ["Ga", 0.6667, 0.1667, 0.4392], ["Ga", 0.8333, 0.5, 0.4392], ["Ga", 0.0, 0.8333, 0.4392], ["Ga", 1.0, 0.3333, 0.4392], ["N", 0.0, 0.5, 0.4253], ["N", 0.1667, 0.8333, 0.4253], ["N", 0.0, 0.0, 0.4253], ["N", 0.1667, 0.3333, 0.4253], ["N", 0.3333, 0.6667, 0.4253], ["N", 0.3333, 0.1667, 0.4253], ["N", 0.5, 0.5, 0.4253], ["N", 0.6667, 0.8333, 0.4253], ["N", 0.5, 0.0, 0.4253], ["N", 0.6667, 0.3333, 0.4253], ["N", 0.8333, 0.6667, 0.4253], ["N", 0.8333, 0.1667, 0.4253], ["Ga", 0.0, 0.5, 0.3829], ["Ga", 0.1667, 0.8333, 0.3829], ["Ga", 0.0, 0.0, 0.3829], ["Ga", 0.1667, 0.3333, 0.3829], ["Ga", 0.3333, 0.6667, 0.3829], ["Ga", 0.3333, 0.1667, 0.3829], ["Ga", 0.5, 0.5, 0.3829], ["Ga", 0.6667, 0.8333, 0.3829], ["Ga", 0.5, 0.0, 0.3829], ["Ga", 0.6667, 0.3333, 0.3829], ["Ga", 0.8333, 0.6667, 0.3829], ["Ga", 0.8333, 0.1667, 0.3829], ["N", 0.1667, 0.6667, 0.369], ["N", 0.3333, 1.0, 0.369], ["N", 0.1667, 0.1667, 0.369], ["N", 0.3333, 0.5, 0.369], ["N", 0.5, 0.8333, 0.369], ["N", 0.5, 0.3333, 0.369], ["N", 0.6667, 0.6667, 0.369], ["N", 0.8333, 1.0, 0.369], ["N", 0.6667, 0.1667, 0.369], ["N", 0.8333, 0.5, 0.369], ["N", 0.0, 0.8333, 0.369], ["N", 1.0, 0.3333, 0.369], ["H", 0.3333, 1.0, 0.3469], ["H", 0.1667, 0.1667, 0.3469], ["H", 0.3333, 0.5, 0.3469], ["H", 0.5, 0.8333, 0.3469], ["H", 0.6667, 0.6667, 0.3469], ["H", 0.6667, 0.1667, 0.3469], ["H", 0.8333, 0.5, 0.3469], ["H", 0.0, 0.8333, 0.3469], ["H", 1.0, 0.3333, 0.3469], ["Ga", 0.0011, 0.5031, 0.9997], ["Ga", 0.1662, 0.8339, 0.9979], ["Ga", 0.0, 0.0016, 0.0003], ["Ga", 0.1686, 0.3365, 0.0008], ["Ga", 0.3316, 0.6701, 0.9975], ["Ga", 0.333, 0.1642, 0.0017], ["Ga", 0.4941, 0.4942, 0.0027], ["Ga", 0.6627, 0.8305, 0.0016], ["Ga", 0.5007, 0.003, 0.0008], ["Ga", 0.6683, 0.3334, 0.9989], ["Ga", 0.8346, 0.6681, 0.0004], ["Ga", 0.8374, 0.17, 0.9992], ["N", 0.1659, 0.6663, 0.0139], ["N", 0.3315, 0.9988, 0.0146], ["N", 0.1664, 0.1663, 0.0141], ["N", 0.3312, 0.5032, 0.0147], ["N", 0.501, 0.8363, 0.0143], ["N", 0.5015, 0.3311, 0.0144], ["N", 0.6656, 0.6634, 0.014], ["N", 0.8314, 0.0002, 0.0132], ["N", 0.6706, 0.1677, 0.0137], ["N", 0.8329, 0.5016, 0.0136], ["N", 0.9996, 0.8358, 0.0137], ["N", 0.0013, 0.3365, 0.0137], ["Ga", 0.167, 0.6666, 0.0557], ["Ga", 0.3325, 0.999, 0.0564], ["Ga", 0.1666, 0.1666, 0.0564], ["Ga", 0.3323, 0.5013, 0.0564], ["Ga", 0.4994, 0.8334, 0.0562], ["Ga", 0.5008, 0.3328, 0.0566], ["Ga", 0.6671, 0.6662, 0.0565], ["Ga", 0.833, 0.0005, 0.0561], ["Ga", 0.6672, 0.1665, 0.0559], ["Ga", 0.8333, 0.5001, 0.056], ["Ga", 0.0009, 0.8339, 0.056], ["Ga", 0.0003, 0.3343, 0.0561], ["N", 0.0, 0.5, 0.0702], ["N", 0.1667, 0.8333, 0.0702], ["N", 0.0, 0.0, 0.0702], ["N", 0.1667, 0.3333, 0.0702], ["N", 0.3333, 0.6667, 0.0702], ["N", 0.3333, 0.1667, 0.0702], ["N", 0.5, 0.5, 0.0702], ["N", 0.6667, 0.8333, 0.0702], ["N", 0.5, 0.0, 0.0702], ["N", 0.6667, 0.3333, 0.0702], ["N", 0.8333, 0.6667, 0.0702], ["N", 0.8333, 0.1667, 0.0702], ["Ga", 0.0, 0.5, 0.1126], ["Ga", 0.1667, 0.8333, 0.1126], ["Ga", 0.0, 0.0, 0.1126], ["Ga", 0.1667, 0.3333, 0.1126], ["Ga", 0.3333, 0.6667, 0.1126], ["Ga", 0.3333, 0.1667, 0.1126], ["Ga", 0.5, 0.5, 0.1126], ["Ga", 0.6667, 0.8333, 0.1126], ["Ga", 0.5, 0.0, 0.1126], ["Ga", 0.6667, 0.3333, 0.1126], ["Ga", 0.8333, 0.6667, 0.1126], ["Ga", 0.8333, 0.1667, 0.1126], ["N", 0.1667, 0.6667, 0.1264], ["N", 0.3333, 1.0, 0.1264], ["N", 0.1667, 0.1667, 0.1264], ["N", 0.3333, 0.5, 0.1264], ["N", 0.5, 0.8333, 0.1264], ["N", 0.5, 0.3333, 0.1264], ["N", 0.6667, 0.6667, 0.1264], ["N", 0.8333, 1.0, 0.1264], ["N", 0.6667, 0.1667, 0.1264], ["N", 0.8333, 0.5, 0.1264], ["N", 0.0, 0.8333, 0.1264], ["N", 1.0, 0.3333, 0.1264], ["Ga", 0.1667, 0.6667, 0.1688], ["Ga", 0.3333, 1.0, 0.1688], ["Ga", 0.1667, 0.1667, 0.1688], ["Ga", 0.3333, 0.5, 0.1688], ["Ga", 0.5, 0.8333, 0.1688], ["Ga", 0.5, 0.3333, 0.1688], ["Ga", 0.6667, 0.6667, 0.1688], ["Ga", 0.8333, 1.0, 0.1688], ["Ga", 0.6667, 0.1667, 0.1688], ["Ga", 0.8333, 0.5, 0.1688], ["Ga", 0.0, 0.8333, 0.1688], ["Ga", 1.0, 0.3333, 0.1688], ["N", 0.0, 0.5, 0.1827], ["N", 0.1667, 0.8333, 0.1827], ["N", 0.0, 0.0, 0.1827], ["N", 0.1667, 0.3333, 0.1827], ["N", 0.3333, 0.6667, 0.1827], ["N", 0.3333, 0.1667, 0.1827], ["N", 0.5, 0.5, 0.1827], ["N", 0.6667, 0.8333, 0.1827], ["N", 0.5, 0.0, 0.1827], ["N", 0.6667, 0.3333, 0.1827], ["N", 0.8333, 0.6667, 0.1827], ["N", 0.8333, 0.1667, 0.1827], ["Ga", 0.0, 0.5, 0.2251], ["Ga", 0.1667, 0.8333, 0.2251], ["Ga", 0.0, 0.0, 0.2251], ["Ga", 0.1667, 0.3333, 0.2251], ["Ga", 0.3333, 0.6667, 0.2251], ["Ga", 0.3333, 0.1667, 0.2251], ["Ga", 0.5, 0.5, 0.2251], ["Ga", 0.6667, 0.8333, 0.2251], ["Ga", 0.5, 0.0, 0.2251], ["Ga", 0.6667, 0.3333, 0.2251], ["Ga", 0.8333, 0.6667, 0.2251], ["Ga", 0.8333, 0.1667, 0.2251], ["N", 0.1667, 0.6667, 0.239], ["N", 0.3333, 1.0, 0.239], ["N", 0.1667, 0.1667, 0.239], ["N", 0.3333, 0.5, 0.239], ["N", 0.5, 0.8333, 0.239], ["N", 0.5, 0.3333, 0.239], ["N", 0.6667, 0.6667, 0.239], ["N", 0.8333, 1.0, 0.239], ["N", 0.6667, 0.1667, 0.239], ["N", 0.8333, 0.5, 0.239], ["N", 0.0, 0.8333, 0.239], ["N", 1.0, 0.3333, 0.239], ["H", 0.3333, 1.0, 0.2611], ["H", 0.1667, 0.1667, 0.2611], ["H", 0.3333, 0.5, 0.2611], ["H", 0.5, 0.8333, 0.2611], ["H", 0.6667, 0.6667, 0.2611], ["H", 0.6667, 0.1667, 0.2611], ["H", 0.8333, 0.5, 0.2611], ["H", 0.0, 0.8333, 0.2611], ["H", 1.0, 0.3333, 0.2611], ["Al", 0.5706, 0.4806, 0.8946], ["Al", 0.9736, 0.3375, 0.6594], ["O", 0.8871, 0.3446, 0.9053], ["O", 0.2877, 0.0948, 0.8014], ["Ti", 0.5132, 0.7692, 0.7316], ["Ti", 0.3281, 0.3089, 0.9398], ["Al", 0.8917, 0.491, 0.887], ["Al", 0.1378, 0.2386, 0.8322], ["O", 0.2357, 0.1457, 0.748], ["Al", 0.4836, 0.6423, 0.9482], ["Al", 0.0115, 0.8, 0.719], ["O", 0.6528, 0.2257, 0.8087], ["Al", 0.05, 0.4044, 0.7628], ["Al", 0.7491, 0.7387, 0.6699], ["Ti", 0.633, 0.0727, 0.8269], ["O", 0.0434, 0.8822, 0.8052], ["O", 0.4528, 0.4792, 0.9634], ["O", 0.8416, 0.0569, 0.6937], ["O", 0.5823, 0.6357, 0.7414], ["O", 0.0559, 0.1421, 0.7983], ["N", 0.0082, 0.6661, 0.9034], ["Ti", 0.4016, 0.2343, 0.7758], ["Ti", 0.3462, 0.8127, 0.8318], ["Al", 0.9834, 0.0169, 0.6897], ["Al", 0.6385, 0.8515, 0.7936], ["O", 0.8318, 0.1762, 0.6473], ["O", 0.1241, 0.9743, 0.7022], ["O", 0.4683, 0.1575, 0.7499], ["Al", 0.017, 0.1704, 0.9411], ["O", 0.1622, 0.1082, 0.8513], ["Ti", 0.1673, 0.8469, 0.8923], ["O", 0.7684, 0.7759, 0.7893], ["Ti", 0.3194, 0.5003, 0.6643], ["N", 0.047, 0.9217, 0.8937], ["O", 0.7273, 0.1188, 0.8625], ["N", 0.6664, 0.8881, 0.7528], ["O", 0.8636, 0.6953, 0.9586], ["O", 0.3294, 0.6598, 0.8488], ["Al", 0.7097, 0.3848, 0.7921], ["N", 0.1652, 0.8131, 0.9582], ["Al", 0.1795, 0.985, 0.8311], ["O", 0.5521, 0.8573, 0.6951], ["O", 0.4692, 0.3222, 0.9139], ["O", 0.7654, 0.4462, 0.6949], ["O", 0.3646, 0.7576, 0.7494], ["Al", 0.8937, 0.5584, 0.7577], ["Al", 0.2127, 0.7406, 0.7653], ["O", 0.1944, 0.7089, 0.8034], ["O", 0.3501, 0.4128, 0.6963], ["Ti", 0.6586, 0.2986, 0.7161], ["O", 0.9562, 0.4889, 0.853], ["Al", 0.0085, 0.6687, 0.9442], ["N", 0.0631, 0.5722, 0.7509], ["Ti", 0.7729, 0.7997, 0.7488], ["O", 0.1807, 0.824, 0.6452], ["Al", 0.9341, 0.2043, 0.7165], ["O", 0.3726, 0.3804, 0.76], ["O", 0.9602, 0.9591, 0.7498], ["Ti", 0.8276, 0.8323, 0.9424], ["O", 0.875, 0.692, 0.7437], ["O", 0.0853, 0.187, 0.7076], ["O", 0.6117, 0.1573, 0.9099], ["O", 0.7451, 0.3882, 0.7533], ["O", 0.6599, 0.7849, 0.9609], ["Ti", 0.201, 0.9694, 0.6649], ["O", 0.5521, 0.5796, 0.8638], ["O", 0.6142, 0.583, 0.6805], ["O", 0.8445, 0.6697, 0.6489], ["N", 0.8703, 0.5599, 0.7985], ["Al", 0.5911, 0.7214, 0.8887], ["O", 0.852, 0.7399, 0.8468], ["N", 0.3034, 0.3917, 0.8258], ["O", 0.982, 0.3695, 0.6971], ["Al", 0.0692, 0.1013, 0.8853], ["Ti", 0.1087, 0.5644, 0.7095], ["O", 0.8662, 0.8302, 0.6994], ["Ti", 0.0216, 0.5306, 0.8172], ["O", 0.1992, 0.8607, 0.8513], ["Al", 0.41, 0.8095, 0.6701], ["O", 0.3508, 0.1834, 0.9608], ["Al", 0.3364, 0.8453, 0.9456], ["N", 0.1769, 0.8759, 0.7491], ["Al", 0.8821, 0.2025, 0.8827], ["Al", 0.8432, 0.331, 0.9435], ["O", 0.7159, 0.8595, 0.65], ["Al", 0.9118, 0.1757, 0.7898], ["Ti", 0.0936, 0.0192, 0.7756], ["O", 0.4746, 0.0124, 0.9612], ["O", 0.92, 0.1025, 0.908], ["Ti", 0.8845, 0.7434, 0.8846], ["N", 0.3487, 0.9146, 0.9078], ["O", 0.3932, 0.6795, 0.6435], ["O", 0.4277, 0.4321, 0.6433], ["O", 0.5124, 0.6488, 0.7988], ["N", 0.5214, 0.9873, 0.6504], ["N", 0.1513, 0.3813, 0.6481], ["N", 0.3661, 0.7023, 0.9576], ["Al", 0.5064, 0.1374, 0.669], ["O", 0.6066, 0.314, 0.6478], ["O", 0.5595, 0.8554, 0.8886], ["Ti", 0.2973, 0.0264, 0.7283], ["O", 0.4928, 0.2681, 0.6964], ["O", 0.7675, 0.0327, 0.8067], ["O", 0.9684, 0.4999, 0.9587], ["O", 0.4993, 0.5828, 0.914], ["O", 0.9516, 0.4778, 0.6463], ["O", 0.0433, 0.0023, 0.6525], ["Ti", 0.4169, 0.562, 0.8342], ["Al", 0.5163, 0.5317, 0.7735], ["N", 0.0085, 0.3719, 0.8025], ["N", 0.5046, 0.8857, 0.81], ["Ti", 0.2481, 0.323, 0.727], ["O", 0.6543, 0.1568, 0.695], ["O", 0.2849, 0.6439, 0.6905], ["O", 0.1661, 0.3051, 0.9613], ["O", 0.8817, 0.2058, 0.9588], ["O", 0.7417, 0.5118, 0.8897], ["N", 0.6767, 0.3098, 0.9584], ["O", 0.9693, 0.0056, 0.9595], ["O", 0.3424, 0.1244, 0.6474], ["O", 0.5633, 0.4093, 0.7894], ["O", 0.025, 0.2206, 0.8616], ["Ti", 0.5218, 0.1841, 0.939], ["Al", 0.8956, 0.5673, 0.6705], ["O", 0.1762, 0.2097, 0.9151], ["Ti", 0.5209, 0.9953, 0.8879], ["N", 0.0355, 0.6706, 0.6969], ["Al", 0.5351, 0.4093, 0.6706], ["Al", 0.6917, 0.0186, 0.6717], ["O", 0.3513, 0.9837, 0.6917], ["O", 0.1891, 0.4387, 0.738], ["Al", 0.8759, 0.7271, 0.8102], ["N", 0.7623, 0.7794, 0.9059], ["N", 0.9139, 0.2289, 0.7532], ["O", 0.4629, 0.0044, 0.8508]]}, "definitions": "The barrier for holes is the channel's valence edge less the insulator's, and that for electrons is the insulator's conduction edge less the channel's. By our own rule, the glass's valence edge passes over one filled level for every 20 anions, which in oxides usually puts it 0.2 to 0.7 eV under the highest, and with nitrogen can put it further. Its conduction edge passes over up to as many empty levels that are spread over fewer than ten atoms.", "run_times": ["r²SCAN and HSE06 on the channel's crystal (4 atoms): 11 s on 16 vCPUs (Intel Xeon).", "melt, quench and vibrations of the glass with PET-MAD, 6 runs (115 atoms): 2,244 to 2,670 s each on 4 vCPUs (AMD EPYC).", "r²SCAN relaxation of the glass in the DFT code, 6 runs (115 atoms): 169 to 391 s each on 16 vCPUs (AMD EPYC, Intel Xeon).", "levels of the glass in the DFT code, once with HSE06 and twice with dielectric-dependent PBE0, 6 runs (115 atoms): 301 to 462 s each on 16 vCPUs (AMD EPYC, Intel Xeon).", "melt and quench of the insulator on the channel with PET-MAD, 10 runs (303 atoms): 858 to 2,095 s each on 16 vCPUs (AMD EPYC, Intel Xeon).", "r²SCAN relaxation of the stack in the DFT code, 10 runs (393 atoms): 319 to 737 s each on 16 vCPUs (AMD EPYC, Intel Xeon)."]}